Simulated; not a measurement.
{"formula": "Cd3O2S", "space_group": "Cc", "property": "point defect", "of": {"defect": "interstitial O"}, "method": {"name": "HSE06 supercell at one k-point, with the atoms held where r²SCAN left them after a search in PBEsol, and corrected for its size", "program": "VASP 6.6.1, with our DFT code for the band gap and the permittivities, and pydefect 0.10.1 for the correction"}, "notes": ["Charges from +2 to −2 were calculated, in a supercell of 48 atoms whose images lie 9.9 Å apart. There, at one mean-value k-point, away from Γ, VASP relaxed 18 defect structures with PBEsol, and then, with r²SCAN, the best at each charge that the defect held. A relaxation stops, often at its first step in the second functional, once it is predicted to gain under 4 meV more in the first or 8 meV in the second, and that gain is counted. One that runs out of steps may have up to 50 meV left. The size correction (after Kumagai and Oba) uses a static permittivity of 10.9 to 11.1 by axis, from our DFT code's perturbation theory with r²SCAN. That functional gives this crystal a direct gap of only 0.42 eV, so the permittivity is a rough one, from a coarse k-mesh that avoids the points of high symmetry.", "Each charge's spin was chosen at a k-point that splits degenerate levels, and in PBEsol unless another came close there, so a higher one may be the true one. Only its likeliest places were calculated, so a lower one may have been missed. Only the nearest neighbours are listed, so longer bonds may be left out.", "The remaining notes are on the crystal's structure and ground state.", "The gap of an oxide of Zn, Cd, In or tetravalent Sn in r²SCAN is often half the real one."], "caution": "Some of these results are doubtful; see the notes after them.", "structure": {"cell": {"a": 6.493, "b": 11.371, "c": 6.449, "beta": 108.76}, "sites": [["Cd", "4a", 0, 0.0804, 0], ["Cd", "4a", 0.0561, 0.2263, 0.5059], ["Cd", "4a", 0.0568, 0.3956, 0.0427], ["O", "4a", 0.4116, 0.2587, 0.6427], ["O", "4a", 0.4101, 0.4185, 0.1387], ["S", "4a", 0.4112, 0.0903, 0.1324]], "relaxed_in": "r²SCAN", "starting_structure": "a calculated one from the Alexandria database"}, "values": {"host_band_gap_eV": 1.14, "stable_charges": [2, 1, 0], "transition_levels": [{"charges": "+2/+1", "above_valence_band_eV": 0.07, "below_conduction_band_eV": 1.08}, {"charges": "+1/0", "above_valence_band_eV": 0.67, "below_conduction_band_eV": 0.48}]}, "ground_state": {"method": "r²SCAN", "program": "our DFT code", "energy_above_hull_meV_per_atom": 88, "magnetic_order": "none"}, "notes_on_the_results": {"notes": ["VASP then ran HSE06 on three of the defect's structures and on the perfect cell, with the atoms held. Those are the states that were stable in r²SCAN or might become so, and the hybrid hasn't tested any other charge. The valence-band top is the perfect cell's highest level, moved by r²SCAN's step from its k-point to the true top, and the gap of 1.1 eV is HSE06's by our DFT code.", "As the Fermi level rises through the gap, the defect's charge goes from +2 to +1, then 0. (+2/+1) lies 0.07 eV above the valence-band top and 1.08 eV below the conduction-band bottom. (+1/0) lies 0.67 eV above the valence-band top and 0.48 eV below the conduction-band bottom. No negative state was found to be stable in the gap.", "Counting from the valence-band top, the study from r²SCAN's energies, in the same gap, has (+2/+1) at 0.16 eV; (+1/0) at 0.67 eV.", "At a charge of 0, it has 1 S at 1.65 Å. At a charge of +1, with one unpaired electron and 77% of the atoms' spin on one O and one S, it has 1 S at 1.57 Å. At a charge of +2, with two unpaired electrons and 79% of the atoms' spin on one S and one O, it has 1 S at 1.51 Å, and one S atom has moved 0.9 Å away from it.", "At a charge of +1, HSE06 leaves a force of 1.0 eV/Å, net of any in the perfect cell, on an atom, so that state might gain up to some tenths of an eV by relaxing.", "That near the valence-band top, and at so high a charge, (+2/+1) may not lie in the gap at all, given the error of the correction for the cell's size."], "on_the_method": {"known_error": "This sort of defect wasn't checked systematically, but donors' levels deeper than 0.1 eV were 0.3 eV from measured ones on average, and anion vacancies' 0.5 eV."}}, "run_times": {"this_property": ["Our DFT code, r²SCAN single point (12 atoms, 36 k-points): 7 s on 4 vCPUs (AMD EPYC 9R45).", "Our DFT code, HSE06 single point (12 atoms, 80 k-points): 84 s on 16 vCPUs (Intel Xeon).", "Our DFT code, r²SCAN single point with band energies (12 atoms, 100 k-points, bands at 4 k-points): 21 s on 4 vCPUs (Intel Xeon 6975P-C).", "Our DFT code, r²SCAN DFPT permittivity and Born charges with their ground state (12 atoms, 36 k-points): 15 min on 4 vCPUs (Intel Xeon Platinum 8488C).", "Our DFT code, r²SCAN DFPT Γ-point phonons with their ground state (12 atoms, 36 k-points): 75 min on 4 vCPUs (Intel Xeon 6975P-C).", "pydefect, finite-size charge corrections, 19 runs: 2 to 4 s each on 4 vCPUs, summing to 46 s.", "Its runs, timed or not, include those on the perfect crystal, and the semilocal search for the defect's structures."]}}